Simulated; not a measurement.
{"formula": "Ba3TiSn2O9", "space_group": "P-3m1", "property": "effective masses", "method": {"name": "r²SCAN without spin–orbit coupling or phonons, as the bare bands' conductivity masses, averaged over each edge's carriers at 300 K", "program": "The DFT code and BoltzTraP2 26.3.1", "known_error": "In our tests against HSE06 with spin–orbit coupling, r²SCAN's mean masses were 8% off for the electrons of 12 semiconductors and 13% off for the holes of nine, which were mostly too light."}, "notes": ["A carrier's mass is the harmonic mean over directions.", "The distance to the next band is the least at one k-point, among the states within 0.1 eV of the edge.", "A density-of-states mass gives the effective density of states at 300 K, and can lie under the conductivity mass where a band isn't parabolic.", "The remaining notes are on the crystal's structure and ground state.", "In a wide-gap oxide of Ti, V, Nb, Ta, Mo or W, the gap in r²SCAN is typically 0 to 15% below the measured edge of absorption, by our tests."], "values": {"electron_mass_mₑ": 0.69, "electron_masses_by_direction_mₑ": {"in the ab plane": 0.66, "along c": 0.78}, "electron_density_of_states_mass_mₑ": 0.59, "effective_density_of_conduction_states_at_300_K_per_cm3": 1.1e+19, "conduction_bottom_at": "Γ", "distance_to_the_next_conduction_band_eV": 0.15, "hole_mass_mₑ": 1.9, "hole_masses_by_direction_mₑ": {"in the ab plane": 1.9, "along c": 1.9}, "hole_density_of_states_mass_mₑ": 6.4, "effective_density_of_valence_states_at_300_K_per_cm3": 4.1e+20, "valence_top_at": "A", "distance_to_the_next_valence_band_eV": 0.0}, "structure": {"cell": {"a": 5.777, "c": 7.077}, "sites": [["Ba", "1a", 0, 0, 0], ["Ba", "2d", "1/3", "2/3", 0.3347], ["Ti", "1b", 0, 0, 0.5], ["Sn", "2d", "1/3", "2/3", 0.829], ["O", "3e", 0.5, 0, 0], ["O", "6i", 0.1626, 0.8374, 0.6613]], "relaxed_in": "r²SCAN", "starting_structure": "a calculated one from the Alexandria database"}, "ground_state": {"method": "r²SCAN", "program": "dft", "energy_above_hull_meV_per_atom": 0, "magnetic_order": "none"}, "notes_on_the_results": {"notes": ["Three bands meet at the valence top."]}, "run_times": {"this_property": ["r²SCAN single point with band energies (15 atoms, 4×4×4 k-mesh, bands at 38 k-points): 12 s on 4 vCPUs (AMD EPYC).", "r²SCAN single point with band energies, 4 runs (15 atoms, 4×4×4 k-mesh): from 11 s (bands at 259 k-points) to 21 s (bands at 320 k-points) on 16 vCPUs (AMD EPYC), summing to 60 s.", "BoltzTraP2, band interpolation and Boltzmann transport (15 atoms, 11 bands, 490 irreducible k-points): 11 s on 4 vCPUs (AMD EPYC).", "Together these used 18 vCPU-minutes."]}}